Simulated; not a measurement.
{"formula": "NaMgMnCl6", "space_group": "C2/c", "property": "orbital make-up of the electronic states", "method": {"name": "r²SCAN+U (U = 1.7 eV on Mn), with Löwdin's projections of the states", "program": "our DFT code", "known_error": "In our tests on eleven compounds of Cr to Ni, VASP's U, which acts on other orbitals than our DFT code's, gave the d states 1 to 9 points more of the valence edge, in one made the lowest empty state another band's, and moved the d states' centre up by up to 0.4 eV and the anion's p down by up to 0.6 in the five where those were compared, while another choice of orbitals often changes a share by 10 to 60% of itself."}, "notes": ["Our DFT code projects the states on free atoms' orbitals, made orthogonal by Löwdin's method, and our own script averages over energy, so counts and shares are approximate.", "A shell's centre is the mean energy of the middle 80% of its filled states, over all its element's atoms, and its marks are the means around their 10% and 90% points. Its count includes its share of the bonds, so a formally empty shell has one too.", "Energies are from the valence-band top, and states are counted down to −12 eV, or −17 for Cl 3p. A shell may have gaps between its marks, so its centre is a mean and needn't be a level. Weight in a distant band can pull a mark far out, and the centre too.", "The U lowers the filled states of the shell that it acts on and raises the empty ones, so these figures depend on its size.", "The shares of the highest filled and the lowest empty state are means over any states that are degenerate with them. Those within 0.3 eV can differ, since a flatter band nearby can outweigh that state.", "The rest of the states lies in shells that aren't named, such as most elements' outer s, or in no orbital, as between the atoms. Most metals' empty p shells aren't projected on, so their neighbours' counts and shares take in part of that weight.", "The remaining notes are on the crystal's structure and ground state.", "In our tests on five chlorides and bromides, the gap in r²SCAN with a U was up to 1.5 eV too narrow.", "r²SCAN+U can choose the wrong magnetic order, or give one to a crystal that really has none."], "caution": "The crystal's structure or ground state is in some doubt; see the notes after the results.", "values": {"filled_shells": {"Mn 3d": {"electrons_per_atom": 5.0, "centre_eV": -3.77, "lower_mark_eV": -4.8, "upper_mark_eV": -1.5}, "Cl 3p": {"electrons_per_atom": 5.6, "centre_eV": -2.03, "lower_mark_eV": -3.8, "upper_mark_eV": -0.8}}, "shares_within_0.3_eV_of_the_valence_band_top_percent": {"Cl 3p": 76, "Mn 3d": 22, "the rest": 2}, "shares_within_0.3_eV_of_the_conduction_band_bottom_percent": {"Cl 3p": 59, "Mn 3d": 38, "the rest": 3}, "shares_of_the_highest_filled_state_percent": {"Cl 3p": 77, "Mn 3d": 22, "the rest": 1}, "shares_of_the_lowest_empty_state_percent": {"Cl 3p": 58, "Mn 3d": 39, "the rest": 3}, "other_spins_edge_below_the_valence_band_top_eV": 0.42, "other_spins_edge_above_the_conduction_band_bottom_eV": 2.65, "top_and_bottom_have_opposite_spins": false}, "structure": {"cell": {"a": 6.505, "b": 10.646, "c": 12.288, "beta": 92.03}, "sites": [["Na", "4a", 0, 0, 0], ["Mg", "4e", 0, 0.3166, 0.25], ["Mn", "4e", 0, 0.6593, 0.25], ["Cl", "8f", 0.1317, 0.4997, 0.8625], ["Cl", "8f", 0.1697, 0.1899, 0.8575], ["Cl", "8f", 0.1809, 0.1704, 0.3686]], "relaxed_in": "r²SCAN+U (U = 1.7 eV on Mn)", "starting_structure": "a calculated one from the Alexandria database"}, "ground_state": {"method": "r²SCAN+U", "program": "our DFT code", "energy_above_hull_meV_per_atom": 6, "magnetic_order": "ferromagnetic", "kind_of_order_is_decided_in_this_method": false}, "notes_on_the_results": {"notes": ["The remaining notes are on the crystal's structure and ground state.", "The crystal's relaxation began in space group P-31c with 18 atoms in the primitive cell, and didn't keep that symmetry.", "The magnetic order is undecided, since the lowest states are too close to rank with confidence.", "The electrons with a U may settle in several states, and this is the lowest that a search found in this cell."]}, "run_times": {"this_property": ["Our DFT code, r²SCAN+U single point with density of states (18 atoms, 108 k-points, 500-point k-mesh for the density of states, spin-polarised): 2.5 min on 16 vCPUs (Intel Xeon)."]}}